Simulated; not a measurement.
{"formula": "CrSnSbO6", "space_group": "P4_2nm", "property": "piezoelectric response", "method": {"name": "r²SCAN+U (U = 1 eV on Cr), from the Berry phases and stresses of strained cells, the Born charges and the vibrations at Γ, at 0 K, with those charges from Berry phases, and with the electronic permittivity in HSE06, in its magnetic order and averaged over that order's domains", "program": "dft", "known_error": "In our tests of r²SCAN on three crystals like wurtzite, d₃₃ was 2 to 20% from the measured one, and a soft crystal's coefficients, or those whose electrons' and atoms' parts largely cancel, can be much further off; none of those tests was on a magnet."}, "notes": ["Perturbation theory here doesn't take r²SCAN with spin, so the electronic permittivity, on which k² and g rest in part, is HSE06's. In our tests HSE06's electronic permittivity was 5% below the measured one in MnO, and 7 to 25% below PBEsol+U's in four oxides.", "The coefficients are the independent ones of one structural domain, in Voigt's notation, with x along a and y in the plane of a and b. e is for a held strain, and d for a free crystal. Both change sign in the inverted crystal.", "The values leave out spin–orbit coupling.", "The remaining notes are on the crystal's structure and ground state.", "In our tests on oxides, the gap in r²SCAN with a U missed measured ones by 0.5 eV on average, and was about as often too wide as too narrow.", "r²SCAN+U can choose the wrong magnetic order, or give one to a crystal that really has none."], "caution": "Some of these results are doubtful; see the notes after them.", "values": {"largest_longitudinal_e_C_per_m2": 0.04, "largest_longitudinal_d_pC_per_N": 0.2, "largest_shear_d_pC_per_N": 0.3, "size_of_hydrostatic_d_pC_per_N": 0.1, "largest_longitudinal_g_mV_m_per_N": 2.1, "largest_thickness_coupling_k2_percent": 0.0, "largest_shear_thickness_coupling_k2_percent": 0.0, "largest_clamped_film_e31f_C_per_m2": 0.06, "largest_harvesting_figure_GPa": 0.04, "e_C_per_m2": {"e15": -0.04, "e31": -0.04, "e33": 0.04}, "d_pC_per_N": {"d15": -0.3, "d31": -0.1, "d33": 0.2}, "elastic_constants_GPa": {"C11": 276, "C12": 186, "C13": 148, "C33": 465, "C44": 114, "C66": 218}}, "structure": {"cell": {"a": 4.654, "c": 9.33}, "sites": [["Cr", "2a", 0, 0, 0], ["Sn", "2a", 0, 0, 0.3325], ["Sb", "2a", 0, 0, 0.666], ["O", "4c", 0.1884, 0.1884, 0.8322], ["O", "4c", 0.197, 0.197, 0.5044], ["O", "4c", 0.1973, 0.1973, 0.1627]], "relaxed_in": "r²SCAN+U (U = 1 eV on Cr)", "starting_structure": "a calculated one from the Materials Project"}, "ground_state": {"method": "r²SCAN+U", "program": "dft", "energy_above_hull_meV_per_atom": 0, "magnetic_order": "antiferromagnetic"}, "notes_on_the_results": {"notes": ["The longitudinal e is largest in size along c, at +0.04 C/m². Of that, −0.01 comes from the electrons with the atoms held, and +0.05 from the atoms' shifts, to which the vibration at 296 cm⁻¹ (60% Sn and 34% Sb, by kinetic energy) gives +0.06.", "A plate's most nearly longitudinal thickness vibration has a coupling k² of under 0.1%, however the plate is cut. A shear thickness vibration's k² is under 0.1% in any cut.", "In a film that its substrate holds in the plane, the transverse coefficient e₃₁,f, which is the charge on its faces for a stretch in the plane, is up to 0.06 C/m² in size, with the film's normal along (x, y, z) = (0.89, 0.00, 0.45). With that normal, e₃₁,f is +0.06 C/m² for a stretch along (x, y, z) = (−0.45, 0.00, 0.89), against 0.00 for one across that. Of the +0.06, −0.02 comes from the electrons with the atoms held, and +0.08 from the atoms' shifts, to which the vibration at 544 cm⁻¹ (95% O, by kinetic energy) gives +0.14. The harvesting figure e₃₁,f²/ε is under 0.1 GPa.", "In size, the largest longitudinal d is 0.2 pC/N, along c. The largest voltage coefficient g of a plate with electrodes on its faces, which is d over the free crystal's permittivity, both along its normal, is 2.1 mV m/N, along c. The largest shear coefficient of any cut is 0.3 pC/N in size, with the field along any direction normal to c, and the shear in a plane that contains the field. The hydrostatic coefficient, which is the polarisation that an equal pressure on all sides gives, is 0.1 pC/N in size. For a field along the polar axis, in whichever sense gives the larger result, the least of the three principal strain coefficients is −0.1 pC/N. That is no further from zero than its error of 0.8 pC/N, so its sign isn't settled.", "No total e here reaches 0.1 C/m², and two programs' values can differ by 0.02 C/m², so e and the figures that follow from it are rough.", "For comparison, the crystal was relaxed again and calculated wholly in PBEsol, with a U of 2.8 eV on Cr. Its volume there is 0.4% larger. Its gap on the k-mesh is then 1.66 eV. That gives a largest longitudinal e of 0.03 C/m² and d of 0.1 pC/N. That relaxation, and any run in PBEsol with phonons or Berry phases, count in this record's times, but not in its values."]}, "run_times": {"this_property": ["r²SCAN+U finite-difference Γ-point phonons with their ground state (36 atoms, 32 k-points, spin-polarised): 24 min on 16 vCPUs (Intel Xeon).", "r²SCAN+U single point with Berry-phase polarisation, 64 runs (36 atoms, spin-polarised): from 28 s (54 k-points) to 4.6 min (112 k-points) on 16 vCPUs (Intel Xeon), summing to 2.0 h.", "HSE06 single point (36 atoms, 12 k-points, spin-polarised): 87 s on 16 vCPUs (Intel Xeon).", "HSE06 DFPT permittivity and Born charges with their ground state (36 atoms, 12 k-points, further k-points of its own for the field's response, spin-polarised): 13 min on 32 vCPUs (Intel Xeon).", "PBEsol+U single point (36 atoms, 24 k-points, spin-polarised): 38 s on 4 vCPUs (AMD EPYC).", "PBEsol+U single point (36 atoms, 90 k-points, spin-polarised): 41 s on 16 vCPUs (AMD EPYC).", "PBEsol+U relaxation (36 atoms, 24 k-points, spin-polarised, 6 steps): 24 s on 16 vCPUs (AMD EPYC).", "PBEsol+U single point with band energies, 2 runs (36 atoms, 90 k-points, spin-polarised): 65 s (bands at 20 k-points) and 81 s (bands at 66 k-points) on 16 vCPUs (AMD EPYC).", "PBEsol+U DFPT Γ-point phonons, permittivity and Born charges with their ground state (36 atoms, 32 k-points, further k-points of its own for the field's response, spin-polarised): 9.5 min on 16 vCPUs (Intel Xeon).", "PBEsol+U single point with Berry-phase polarisation, 9 runs (36 atoms, 112 k-points, spin-polarised): 60 to 99 s each on 16 vCPUs (Intel Xeon), summing to 12 min.", "Together these used 52 vCPU-hours."]}}